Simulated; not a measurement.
{"title": "CH₃* + H* → CH₄(g), at neighbouring atoms of two dimers in one row (Ge–CH₃ and Ge–H) on Ge(001)-2×1", "sort": "recombinative desorption", "process": "epitaxy on Ge from the vapour, or its doping, pretreatment or contamination", "equation": "CH₃* + H* → CH₄(g)", "surface": "Ge(001)-2×1: rows of dimers, eight to a cell. It is clean but for the reacting site. The site is neighbouring atoms of two dimers in one row (Ge and Ge), of which the first bears CH₃ and the second H. In the equation, * marks a group on the surface.", "series": [{"series": "recombinative desorption, as the reaction changes (crystal: Ge; face: (001)-2×1; cover of the other sites: none; site: neighbouring atoms of two dimers in one row)", "what_changes": "the reaction", "here": "CH₃* + H* → CH₄(g), at neighbouring atoms of two dimers in one row (Ge–CH₃ and Ge–H)"}, {"series": "recombinative desorption, as the crystal changes (reaction: CH₃* + H* → CH₄(g); face: (001)-2×1; cover of the other sites: none; site: neighbouring atoms of two dimers in one row)", "what_changes": "the crystal", "here": "Ge, at neighbouring atoms of two dimers in one row (Ge–CH₃ and Ge–H)"}, {"series": "recombinative desorption, as the site changes (reaction: CH₃* + H* → CH₄(g); crystal: Ge; face: (001)-2×1; cover of the other sites: none)", "what_changes": "the site", "here": "at neighbouring atoms of two dimers in one row (Ge–CH₃ and Ge–H)"}, {"series": "recombinative desorption, as the cover of the other sites changes (reaction: CH₃* + H* → CH₄(g); crystal: Ge; face: (001)-2×1; at neighbouring atoms of two dimers in one row (Ge–CH₃ and Ge–H))", "what_changes": "the cover of the other sites", "here": "none"}, {"series": "recombinative desorption, as the site's atoms change (reaction: CH₃* + H* → CH₄(g); crystal: Ge; face: (001)-2×1; cover of the other sites: none; site: neighbouring atoms of two dimers in one row)", "what_changes": "the site's atoms", "here": "at neighbouring atoms of two dimers in one row (Ge–CH₃ and Ge–H)"}], "method": {"slab": "The slab has 7 atomic layers, and was built at the bulk's r²SCAN+rVV10 lattice constants. Its lowest two layers are held, as is the underside's ending of H. The top's reconstruction and cover were chosen, and weren't tested against others. For this record DFT relaxed all but the 64 held atoms of the slab's 149 (Ge₁₁₂CH₃₆), in a periodic cell of 16.00 by 16.00 Å at 90° (2.56 nm²) that is 25 Å high.", "dft": "Plane-wave PAW DFT in our DFT code, with a cutoff of 510 eV (around which the plane waves fade out), the single k-point (0.25, 0.25), Gaussian smearing of 0.02 eV and a dipole correction. Each gas is one molecule in a box, at the same cutoff. Structures were converged on r²SCAN+rVV10's own forces, to 0.03 eV/Å unless a doubt says otherwise, by our optimiser, in which a learned potential only chooses the next point. Each energy is then a single point with a search for lower electronic states, magnetic ones included. The values in HSE06-D3(BJ), rev-vdW-DF2 and RPBE are such single points on r²SCAN+rVV10's structures, and not those methods' own minima or saddles. RPBE has no dispersion term, so can put a state that dispersion binds, as it does a large adsorbed molecule, far too high.", "search": "Paths were searched with the potential PET-MAD (PET-MAD-S 1.6, learned from r²SCAN without spin), with D3(BJ) added. From 1 choice of reacting atoms it relaxed 98 poses with the bonds half made, tried to climb from 4 of them to saddles, and drove the bonds from 10 other starts, and found 12 paths, repeats included. 2 of the lowest paths were then tried in DFT. The record gives one that runs downhill from the gas if there is one, and otherwise the lowest, preferring those without side reactions. Each saddle has a negative curvature in DFT, and was followed down on both sides. A lower path, or another reaction altogether, may exist.", "zero_point_terms": "They are harmonic, from the vibrations of 12 atoms at and around the reacting bonds, with all the others held. Each is for r²SCAN+rVV10's own states, and needn't suit a method whose value is between others."}, "known_errors": ["This sort of step missed our check against measurements. Against 6 measured barriers to the desorption of H₂ from Si, Ge and diamond, and of HCl and HBr from Ge, with zero-point terms added and the lowest of our mechanisms for each, r²SCAN+rVV10 was off by 0.33 eV on average (15% of their mean size), and too high in 4. On the same structures the error was 0.34 eV (15%) in HSE06-D3(BJ), 0.43 eV (19%) in rev-vdW-DF2, 0.49 eV (21%) in RPBE. Of 8 differences over 0.3 eV between those cases, r²SCAN+rVV10 had the right sign in 8, and was off by 0.63 eV (39%) on average. Most of the references rest on desorption peaks with an assumed prefactor, and are uncertain by about 15%. The largest misses, on diamond, are each for one mechanism. ", "In 94 random steps of this kind, a second search with two to four times the tries found a path more than 0.1 eV lower, or one with no barrier, in 6, where barriers averaged 1.0 eV. Six slower ones hadn't ended, and neither search can find a mechanism that wasn't among its routes.", "On our structures, mostly of non-metals, VASP's single points repeated 133 of r²SCAN+rVV10's barriers to 0.008 eV on average (1% of their mean size), and 159 reaction energies to 0.012 eV (1%). A finer k-mesh moved such values by under 0.01 eV on average (under 1%), and by 0.17 eV at most.", "Energies are electronic ones, extrapolated to no smearing, with no zero-point, thermal or entropy terms and no spin–orbit coupling. They hold for this slab and coverage, and the slab's size wasn't varied for this case."], "reacting_bonds": {"site_and_mechanism": "the two groups join and leave", "bonds_to_form": ["C146–H145"], "bonds_to_break": ["Ge11–C146", "Ge15–H145"]}, "outcome": "One saddle was found on the path.", "values": [{"quantity": "barrier", "definition": "The energy of the saddle less that of the surface before the step. The path itself starts 0.09 eV above the latter, and no barrier between those two was calculated.", "eV": {"r²SCAN+rVV10": 2.63, "HSE06-D3(BJ)": 2.76, "rev-vdW-DF2": 2.49, "RPBE": 2.57}, "agreement": "The slab's 3 methods with dispersion span 0.27 eV, or 10% of r²SCAN+rVV10's value.", "zero_point_term_to_add_eV": {"r²SCAN+rVV10": -0.11}}, {"quantity": "reverse barrier", "definition": "The energy of the saddle less that of the path's end.", "eV": {"r²SCAN+rVV10": 1.96, "HSE06-D3(BJ)": 2.15, "rev-vdW-DF2": 2.18, "RPBE": 2.27}, "agreement": "The slab's 3 methods with dispersion span 0.22 eV, or 11% of r²SCAN+rVV10's value.", "zero_point_term_to_add_eV": {"r²SCAN+rVV10": -0.15}}, {"quantity": "reaction energy", "definition": "The energy of the products apart less that of the surface before the step. It's negative where the step releases energy. The surface after is the lowest of 3 relaxed forms.", "eV": {"r²SCAN+rVV10": 0.68, "HSE06-D3(BJ)": 0.61, "rev-vdW-DF2": 0.33, "RPBE": 0.0}, "agreement": "The slab's 3 methods with dispersion agree on the sign, and span 0.35 eV, or 51% of r²SCAN+rVV10's value.", "zero_point_term_to_add_eV": {"r²SCAN+rVV10": 0.02}}, {"quantity": "reaction energy before anything leaves", "definition": "The energy of the path's end less that of the surface before the step.", "eV": {"r²SCAN+rVV10": 0.67, "HSE06-D3(BJ)": 0.61, "rev-vdW-DF2": 0.31, "RPBE": 0.3}, "agreement": "The slab's 3 methods with dispersion agree on the sign, and span 0.36 eV, or 54% of r²SCAN+rVV10's value. RPBE, without dispersion, has the same sign as r²SCAN+rVV10.", "zero_point_term_to_add_eV": {"r²SCAN+rVV10": 0.04}}, {"quantity": "desorption energy of what leaves", "definition": "The energy of the products apart less that of the path's end. It includes the surface's relaxation afterwards, and no barrier to it was searched for.", "eV": {"r²SCAN+rVV10": 0.01, "HSE06-D3(BJ)": 0.0, "rev-vdW-DF2": 0.02, "RPBE": -0.3}, "agreement": "The slab's 3 methods with dispersion span 0.02 eV.", "zero_point_term_to_add_eV": {"r²SCAN+rVV10": -0.02}}], "rate_constants": {"about": "log₁₀ of rates in s⁻¹ over one saddle at one site, by harmonic transition-state theory. Each takes its method's energies, and r²SCAN+rVV10's quantum vibrations of the atoms that the zero-point terms cover, with those under 50 cm⁻¹ raised to that. The spread is that of the methods with dispersion. It isn't the whole error, since tunnelling, other paths, anharmonic motion and the other atoms' entropy are left out. None is given where a barrier is too low for the theory, or from a molecule that the method binds by under 3kT. They haven't been checked against measurements, and aren't rates of growth or etching.", "tables": [{"of": "From the surface before the step over the saddle.", "rates": [{"celsius": 300, "log10_per_second": {"r²SCAN+rVV10": -9.2, "HSE06-D3(BJ)": -10.3, "rev-vdW-DF2": -8.0, "RPBE": -8.7}, "spread_in_decades": 2.3}, {"celsius": 400, "log10_per_second": {"r²SCAN+rVV10": -5.8, "HSE06-D3(BJ)": -6.8, "rev-vdW-DF2": -4.8, "RPBE": -5.4}, "spread_in_decades": 2.0}, {"celsius": 500, "log10_per_second": {"r²SCAN+rVV10": -3.4, "HSE06-D3(BJ)": -4.2, "rev-vdW-DF2": -2.5, "RPBE": -3.0}, "spread_in_decades": 1.7}]}]}, "states": {"about": "All of these are r²SCAN+rVV10's, unless a key names another method. An atom's number is its place in the cell, and a bonded neighbour is any atom within about 1.3 times the sum of the covalent radii, which at a saddle can be a mere contact. Energies count from the surface before the step, with any arriving gas far away. An imaginary wavenumber is from DFT's curvature along a direction that the optimiser's model gave, so its size is a lower limit. Stiff vibrations are the harmonic ones above 1300 cm⁻¹, of the atoms around the reacting bonds alone. Bader's charges are left out where their basins were doubtful, and on a slab with covalent bonds between like atoms, where their signs can mislead. Löwdin's are on another scale, and are too positive by the electrons that their orbitals miss, as their mean shows. Atoms' moments are Hirshfeld's. A slab's gap and edges are those of the whole thin slab at its k-points, surface states and underside included, so they aren't the material's own. Those points omit Γ, so they can overstate even the slab's gap, and serve only to compare states. Where a molecule has no bound empty level, its LUMO is a state of its box. The dipole is the whole cell's, and is positive where its positive end is on top.", "in_order": [{"state": "the surface before the step", "is": "a minimum", "energy_eV": 0.0, "lengths_Å": {"C146–H145": 4.06, "Ge11–C146": 1.96, "Ge15–H145": 1.55}, "stiff_vibrations_per_cm": [1447, 1450, 2017, 3038, 3131, 3133], "bonded_neighbours_Å": {"Ge11": "C146 1.96, Ge23 2.45, Ge27 2.45, Ge12 2.51", "Ge15": "H145 1.55, Ge27 2.45, Ge31 2.46, Ge16 2.58", "H145": "Ge15 1.55", "C146": "H147 1.09, H149 1.09, H148 1.09, Ge11 1.96"}, "loewdin_charges_e": {"Ge11": 0.3, "Ge15": 0.06, "H145": -0.03, "C146": -0.67, "mean of all atoms": 0.03}, "gap_eV": {"r²SCAN+rVV10": 0.72, "HSE06-D3(BJ)": 1.06}, "band_edges_from_the_vacuum_eV": {"r²SCAN+rVV10": {"highest_filled": -5.04, "lowest_empty": -4.32}, "HSE06-D3(BJ)": {"highest_filled": -5.13, "lowest_empty": -4.08}}, "dipole_e_Å": 0.03}, {"state": "the path's start", "is": "a minimum", "energy_eV": 0.09, "lengths_Å": {"C146–H145": 4.05, "Ge11–C146": 1.97, "Ge15–H145": 1.54}}, {"state": "the saddle", "is": "a saddle", "energy_eV": 2.63, "lengths_Å": {"C146–H145": 1.44, "Ge11–C146": 2.24, "Ge15–H145": 1.9}, "angles_deg": {"Ge11–C146–H145": 78, "Ge15–H145–C146": 176}, "imaginary_wavenumber_per_cm": 1305, "stiff_vibrations_per_cm": [1330, 1421, 1464, 2858, 3039, 3126], "bonded_neighbours_Å": {"Ge11": "C146 2.24, Ge27 2.44, Ge23 2.52, Ge12 2.53", "Ge15": "H145 1.90, Ge27 2.43, Ge16 2.54, Ge31 2.55", "H145": "Ge15 1.90", "C146": "H149 1.09, H148 1.09, H147 1.11, Ge11 2.24"}, "loewdin_charges_e": {"Ge11": 0.25, "Ge15": -0.1, "H145": 0.15, "C146": -0.68, "mean of all atoms": 0.03}, "moments_muB": {"cell": 0.0, "Ge16": -0.51, "Ge12": 0.48}, "gap_eV": {"r²SCAN+rVV10": 0.59, "HSE06-D3(BJ)": 0.89}, "dipole_e_Å": 0.12}, {"state": "the path's end", "is": "a minimum", "energy_eV": 0.67, "lengths_Å": {"C146–H145": 1.09, "Ge11–C146": 3.95, "Ge15–H145": 3.78}, "bonded_neighbours_Å": {"Ge11": "Ge23 2.44, Ge27 2.45, Ge12 2.50", "Ge15": "Ge16 2.50, Ge27 2.52, Ge31 2.53", "H145": "C146 1.09", "C146": "H148 1.09, H145 1.09, H147 1.09, H149 1.09"}, "loewdin_charges_e": {"Ge11": 0.21, "Ge15": -0.09, "H145": 0.19, "C146": -0.64, "mean of all atoms": 0.03}, "gap_eV": {"r²SCAN+rVV10": 0.69, "HSE06-D3(BJ)": 1.03}, "dipole_e_Å": -0.09}, {"state": "the surface after the step", "is": "a minimum", "bonded_neighbours_Å": {"Ge11": "Ge27 2.44, Ge23 2.44, Ge12 2.53", "Ge15": "Ge27 2.53, Ge31 2.53, Ge16 2.53"}, "loewdin_charges_e": {"Ge11": 0.2, "Ge15": -0.09, "mean of all atoms": 0.03}, "gap_eV": {"r²SCAN+rVV10": 0.72, "HSE06-D3(BJ)": 1.07}, "band_edges_from_the_vacuum_eV": {"r²SCAN+rVV10": {"highest_filled": -5.14, "lowest_empty": -4.41}, "HSE06-D3(BJ)": {"highest_filled": -5.23, "lowest_empty": -4.15}}, "dipole_e_Å": -0.1}, {"state": "the leaving gas", "is": "a molecule of CH₄", "lengths_Å": {"C146–H145": 1.09}, "bonded_neighbours_Å": {"H145": "C146 1.09", "C146": "H149 1.09, H145 1.09, H148 1.09, H147 1.09"}, "loewdin_charges_e": {"H145": 0.21, "C146": -0.65, "mean of all atoms": 0.04}, "homo_lumo_gap_eV": {"r²SCAN+rVV10": 9.74, "HSE06-D3(BJ)": 10.18}}]}, "structures": {"about": "Positions in Å of the reacting groups and the atoms that hold them, with the vacuum along +z. The slab is periodic in its plane, so two bonded atoms may be printed a cell apart. The minima and saddles are r²SCAN+rVV10's.", "the path's start": "Ge11 8.76 8.01 15.36; Ge12 11.27 7.97 15.30; Ge15 8.71 12.03 15.31; Ge16 11.23 11.99 15.38; Ge23 8.08 6.03 14.08; Ge27 8.09 10.00 14.09; Ge31 8.11 14.09 14.13; H145 8.18 12.01 16.76; C146 8.05 7.98 17.19; H147 8.37 7.07 17.69; H148 8.41 8.85 17.73; H149 6.96 8.01 17.15", "the saddle": "Ge11 8.81 8.29 15.16; Ge12 11.32 8.02 15.33; Ge15 8.62 11.82 15.53; Ge16 11.16 11.95 15.32; Ge23 8.04 6.09 14.21; Ge27 8.13 10.19 13.79; Ge31 8.10 13.97 14.26; H145 8.37 10.22 16.53; C146 8.15 8.96 17.19; H147 8.15 7.85 17.30; H148 8.81 9.28 17.99; H149 7.11 9.24 17.38", "the path's end": "Ge11 9.08 8.05 14.92; Ge12 11.44 7.95 15.73; Ge15 8.56 12.04 15.72; Ge16 10.93 11.95 14.92; Ge23 8.06 5.99 14.10; Ge27 8.09 10.14 14.13; Ge31 8.13 14.00 14.18; H145 6.09 9.32 16.62; C146 5.84 8.41 17.16; H147 5.92 7.55 16.50; H148 6.53 8.29 18.00; H149 4.82 8.48 17.54"}, "run_times": ["relaxations with the learned potential PET-MAD and D3(BJ) (149 atoms): 75 s on 8 vCPUs (AMD EPYC).", "r²SCAN+rVV10 relaxation in our DFT code, with the learned potential PET-MAD choosing the steps, 9 runs (144 to 151 atoms): 106 to 457 s each on 16 vCPUs (AMD EPYC, Intel Xeon).", "r²SCAN+rVV10 single point in our DFT code, with a search for lower electronic states, 11 runs (144 to 149 atoms): 188 to 2,060 s each on 16 vCPUs (AMD EPYC, AMD EPYC 9R45, Intel Xeon).", "search for the step's paths with the learned potential PET-MAD and D3(BJ) (149 atoms): 2,780 s on 16 vCPUs (AMD EPYC).", "r²SCAN+rVV10 search for saddles and their ends in our DFT code, with the learned potential PET-MAD choosing the steps (149 atoms): 7,709 s on 16 vCPUs (AMD EPYC).", "r²SCAN+rVV10 relaxation of a molecule in our DFT code, with the learned potential PET-MAD choosing the steps (5 atoms): 36 s on 8 vCPUs (Intel Xeon).", "r²SCAN+rVV10 single point of a molecule in our DFT code, with a search for lower electronic states (5 atoms): 42 s on 8 vCPUs (Intel Xeon).", "rev-vdW-DF2 single point of a molecule in our DFT code, with a search for lower electronic states (5 atoms): 16 s on 8 vCPUs (AMD EPYC).", "RPBE single point of a molecule in our DFT code, with a search for lower electronic states (5 atoms): 10 s on 8 vCPUs (AMD EPYC).", "HSE06-D3(BJ) single point of a molecule in our DFT code, with a search for lower electronic states (5 atoms): 17 s on 8 vCPUs (AMD EPYC).", "rev-vdW-DF2 single point in our DFT code, with a search for lower electronic states (149 atoms): 462 s on 16 vCPUs (Intel Xeon).", "RPBE single point in our DFT code, with a search for lower electronic states (149 atoms): 236 s on 16 vCPUs (AMD EPYC).", "HSE06-D3(BJ) single point in our DFT code, with a search for lower electronic states (149 atoms): 42 s on one H100.", "rev-vdW-DF2 single points on 3 structures in our DFT code, with a search for lower electronic states (149 atoms): 849 s on 16 vCPUs (AMD EPYC).", "RPBE single points on 3 structures in our DFT code, with a search for lower electronic states (149 atoms): 1,176 s on 16 vCPUs (AMD EPYC).", "HSE06-D3(BJ) single points on 3 structures in our DFT code, with a search for lower electronic states (149 atoms): 124 s on one H100.", "r²SCAN+rVV10 force constants by finite differences in our DFT code, 4 runs (144 to 149 atoms): 898 to 7,225 s each on 16 vCPUs (AMD EPYC, Intel Xeon).", "r²SCAN+rVV10 force constants by finite differences in our DFT code (5 atoms): 76 s on 8 vCPUs (AMD EPYC)."]}